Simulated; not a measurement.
{"subject": "a clean grain boundary", "material": "HfO2 (monoclinic)", "boundary": "(-221) twin boundary", "method": "Plane-wave PAW DFT in our DFT code, at 0 K, without vibrations or spin–orbit coupling. The cell is a periodic bicrystal of 204 atoms, with two equivalent boundaries about 15 Å apart. r²SCAN relaxed its atoms (to 0.01 eV/Å, from a shaken start in place of the program's test for saddles) and its third vector, with the other two held at r²SCAN's bulk lattice. The boundary's energy is the bicrystal's excess over the perfect crystal, on the same k-points in the plane. The work of separation is the energy to part one boundary into two faces in the same repeat, so it has no plastic work and no larger reconstruction. The faces are as the cut leaves them, and may keep part of the boundary. r²SCAN relaxed the faces on a coarser mesh, and their energy is on the bicrystal's. The values in HSE06 and PBEsol are single points on r²SCAN's structures, scaled evenly to each method's own bulk volume. The bicrystal's mesh has 5 k-points (4 in HSE06), a Gaussian smearing of 0.01 eV is extrapolated to none, and the smooth cutoff's middle is 540 eV in r²SCAN, 510 eV in HSE06 and 510 eV in PBEsol. The search for lower electronic states was on for these energies.", "search": "Potentials only proposed the structures. 2,548 trials, many with annealing, varied the grains' slide and the boundary's number of atoms, in one coincidence cell alone, at the crystal's own composition. Most ran on the learned potential NEP89, and the learned potential PET-MAD ranked the best. The first two searches, which were independent, ended on the same energy. r²SCAN relaxed 3 candidates, and this is the lowest that ended soundly, or the simplest within 0.003 J/m² plus 0.7% of it. The cut is the weakest that the potential found among 106 flat and wavy ones.", "lab_check": "Too few measurements could be compared to pass or fail our energies of oxides' boundaries. The mean error of r²SCAN was 0.83 J/m² for 2 loosely measured polycrystals, MgO and Al₂O₃ (45% of their size). Two or three ordered boundaries stood for each.", "our_tests": "These are of samples from all our crystals. Of 62 boundaries searched again, about three times as long and from other seeds, 4 fell by 3 to 5% in energy and no other by over 1%. In 30, grains 1.7 times as thick changed the energy by 1.3% on average (at most 6.5%), and the excess volume by 0.03 Å (10% of its mean). Relaxing 13 again, with no symmetry and the program's own tolerances and test for saddles, left 12 within 0.5%, while one grain of the other transformed. On six, VASP's r²SCAN was within 3% of our DFT code's in the work of separation, and in the energy within 4%, or 0.003 J/m² for a twin of 0.02.", "doubts": ["Its work of separation is an upper bound, as a larger repeat or a further search may find a weaker cut.", "Some of these results are doubtful; see the notes after them."], "geometry": {"relation": "The upper grain is the lower one turned by 180° about the boundary's normal.", "disorientation_deg": 94, "lower_grain's_directions": {"x": "[110]"}, "r²SCAN_lattice_constants_A": [5.113, 5.182, 5.295], "r²SCAN_beta_deg": 99.5, "space_group": "P2₁/c", "in_series": ["twins by 180° about the boundary's normal"]}, "boundary_energy_J_m2": {"r²SCAN": 1.256, "HSE06": 1.216, "PBEsol": 1.201}, "work_of_separation_J_m2": {"r²SCAN": 1.59, "HSE06": 1.38, "PBEsol": 1.44}, "agreement": "The methods agree on the sign of the boundary's energy, and span 4% of r²SCAN's value. The methods agree on the sign of the work of separation, and span 13% of r²SCAN's value.", "r²SCAN_plain_faces": {"about": "r²SCAN relaxed the perfect crystal's slab, 14 Å thick or more and in its smallest repeat, at the flat cut on this plane that the potential found weakest. Where the grains' planes differ, it's the mean of their two slabs. Those faces may be polar, and then lie far above the reconstructed ones that a real crystal would have. The work to those faces is the work of that cleaving less the boundary's energy.", "work_of_cleaving_the_perfect_crystal_J_m2": 4.07, "work_of_separation_to_those_faces_J_m2": 2.81}, "r²SCAN_form": {"about": "A bond joins unlike atoms within 2.81 Å, so any between like atoms go uncounted. An atom is disturbed if its nearest shells, of twelve or more atoms, lie, as a root mean square, over a tenth of the shortest bond from their places in either grain. A hole's radius is the distance from its middle to the nearest nucleus. Counts are for one boundary.", "excess_volume_A3_per_A2": 0.42, "repeat_in_coincidence_cells": 1, "repeat's_area_A2": 78.0, "the_boundary's_plane_is": "no mirror or glide plane", "disturbed_atoms_per_nm2": 70.5, "net_bonds_missing_per_nm2": 7.7, "bonds_cut_in_separation_per_nm2": 10.3, "shortest_distances_A": {"bicrystal": {"Hf–Hf": 3.28, "Hf–O": 1.93, "O–O": 2.38}, "bulk": {"Hf–Hf": 3.31, "Hf–O": 2.04, "O–O": 2.53}}, "roomiest_hole's_radius_A": {"bicrystal": 2.36, "bulk": 2.03}}, "r²SCAN_sites": {"about": "The 12 most disturbed of the boundary's unlike sites, and then the bulk's. The bulk's charges and moments are each element's mean.", "columns": ["element", "height_over_the_boundary_A", "in_each_repeat", "bonds", "shortest_bond_A", "mean_bond_A", "voronoi_volume_A3", "bader_charge_e"], "rows": [["O", -0.35, 1, 3, 2.03, 2.07, 13.1, -1.32], ["O", 0.42, 1, 3, 2.04, 2.07, 13.6, -1.33], ["O", 2.26, 1, 3, 2.04, 2.07, 13.1, -1.32], ["O", -2.02, 1, 3, 2.05, 2.07, 13.6, -1.33], ["Hf", -0.69, 1, 6, 1.94, 2.09, 9.9, 2.66], ["O", -0.64, 1, 3, 2.12, 2.18, 14.9, -1.38], ["O", 0.97, 1, 4, 2.13, 2.26, 13.7, -1.39], ["Hf", 0.88, 1, 6, 1.97, 2.08, 10.0, 2.68], ["O", 0.75, 1, 3, 2.06, 2.1, 14.2, -1.35], ["O", 1.08, 1, 3, 2.15, 2.17, 16.2, -1.38], ["O", -1.0, 1, 3, 2.1, 2.16, 15.6, -1.37], ["O", -0.53, 1, 3, 2.01, 2.05, 13.4, -1.33], ["Hf", "bulk", null, 7, 2.04, 2.15, 9.2, 2.73], ["O", "bulk", null, 4, 2.14, 2.2, 12.2, -1.36], ["O", "bulk", null, 3, 2.04, 2.08, 13.2, -1.36]]}, "band_edges_eV": {"about": "The bicrystal's levels are of its sampled k-points alone, which can miss their extremes by tenths of an eV, and a level within about 0.05 eV of an edge can't be told from it. The grains' edges are the perfect crystal's, aligned by the potentials at the atoms in their middles, and where the grains differ, the edge nearer to midgap is taken, and their offset alone narrows the cell's gap. A level beyond its edge, or a gap wider than the crystal's, comes from that sampling or the thin grains, and means only that no level was found in the gap there.", "r²SCAN": {"gap": 4.74, "the_perfect_crystal's_gap": 4.59, "highest_filled_level_over_the_valence_edge": -0.11, "lowest_empty_level_over_the_conduction_edge": 0.07}, "HSE06": {"gap": 5.82, "the_perfect_crystal's_gap": 5.71, "highest_filled_level_over_the_valence_edge": -0.11, "lowest_empty_level_over_the_conduction_edge": 0.02}, "PBEsol": {"gap": 4.23, "the_perfect_crystal's_gap": 3.97, "highest_filled_level_over_the_valence_edge": -0.11, "lowest_empty_level_over_the_conduction_edge": 0.18}}, "r²SCAN_other_forms": [{"repeat_in_coincidence_cells": 1, "boundary_energy_J_m2": 1.317, "excess_volume_A3_per_A2": 0.42}, {"repeat_in_coincidence_cells": 1, "boundary_energy_J_m2": 1.455, "excess_volume_A3_per_A2": 0.45}], "r²SCAN_structure": {"about": "The relaxed bicrystal, in Cartesian Å. One boundary lies at z = 15.49, and the other at about 1.", "cell": [[7.28, 0.0, 0.0], [-2.368, 10.717, 0.0], [-3.019, 4.853, 30.99]], "atoms": ["O 5.54 4.83 0.03", "Hf -1.32 10.67 0.05", "O 4.03 9.22 0.10", "Hf 4.95 0.35 0.20", "O 2.90 0.81 0.32", "O 6.79 1.15 0.65", "O 3.75 6.39 1.43", "O -0.02 6.25 1.60", "O 3.13 3.72 1.71", "Hf 1.92 5.57 1.76", "Hf 5.47 5.41 1.93", "O 2.46 10.13 1.94", "O -1.49 9.91 2.00", "O -0.67 3.58 2.07", "Hf -0.06 8.28 2.08", "Hf 3.76 8.42 2.08", "O 1.87 7.66 2.14", "O -1.80 7.40 2.89", "O 3.13 1.33 3.09", "Hf -1.06 11.23 3.56", "O 6.56 1.01 3.58", "O 1.98 5.09 3.64", "O 0.41 9.53 3.73", "Hf 2.32 10.90 3.81", "O 4.99 4.67 3.83", "Hf 3.12 3.29 3.87", "O 1.22 2.55 4.00", "O 3.49 9.11 4.04", "Hf -0.74 3.03 4.09", "O 0.21 7.06 4.76", "O 4.72 2.19 4.82", "Hf -1.66 6.26 5.20", "O 3.59 6.67 5.37", "O -0.21 4.58 5.44", "O -0.96 10.81 5.46", "Hf 1.72 5.88 5.53", "Hf 0.15 8.98 5.75", "O 2.01 10.32 5.79", "O 2.78 4.04 5.81", "O -1.74 8.25 5.82", "Hf 3.56 8.68 6.04", "O -0.41 2.13 6.42", "O 1.71 7.82 6.65", "Hf 4.99 1.30 6.95", "O -1.54 5.88 7.16", "O 2.97 1.68 7.20", "O 4.14 10.36 7.23", "Hf -1.28 11.63 7.31", "Hf -0.48 4.05 7.50", "O 1.40 5.32 7.55", "O 4.92 3.31 7.58", "O -0.22 9.78 7.65", "Hf 2.92 3.70 7.81", "O 3.87 7.88 8.15", "O 1.04 2.84 8.41", "Hf 2.00 7.02 8.75", "O 2.76 11.65 8.92", "O -0.01 7.41 8.99", "O 3.52 5.40 9.02", "Hf -1.89 6.67 9.07", "Hf 3.82 9.81 9.25", "O -1.59 11.08 9.34", "O 1.94 9.04 9.36", "O -0.83 4.84 9.40", "Hf -0.08 9.42 9.62", "O 3.21 2.90 9.92", "O -1.96 8.58 10.14", "Hf 1.35 2.03 10.53", "O -0.63 2.47 10.74", "O 2.13 6.68 10.76", "O 0.54 11.12 10.78", "Hf 4.76 1.74 10.81", "Hf 3.19 4.84 11.04", "O 3.50 10.63 11.11", "O 5.12 6.14 11.13", "O 1.32 4.05 11.20", "Hf -0.71 4.46 11.36", "O 0.19 8.53 11.75", "O 4.71 3.66 11.81", "Hf -1.63 7.68 12.47", "O -0.95 12.33 12.53", "O 3.69 8.16 12.56", "Hf 1.79 7.43 12.70", "O -0.08 6.05 12.74", "Hf 0.22 10.53 12.76", "O 2.14 11.90 12.84", "O 2.93 5.62 12.93", "O -1.65 9.71 12.99", "Hf 3.60 10.20 13.00", "O 1.78 9.39 13.48", "O -0.57 3.32 13.68", "O 3.04 3.06 14.43", "Hf 1.15 2.29 14.49", "Hf 4.97 2.44 14.49", "O -1.70 7.13 14.50", "O -3.24 11.52 14.56", "O 0.08 11.30 14.63", "Hf -0.55 5.31 14.64", "Hf 2.99 5.15 14.81", "O 1.78 7.00 14.86", "O 4.93 4.47 14.96", "O 1.16 4.33 15.14", "O -1.88 9.57 15.91", "O 2.01 9.91 16.25", "Hf -0.04 10.37 16.37", "O -1.49 12.22 16.46", "Hf 3.86 10.76 16.52", "O -0.63 5.89 16.54", "O 2.75 12.63 16.57", "O 3.53 6.20 16.61", "Hf -1.85 7.61 16.67", "Hf 2.01 7.83 16.79", "O 0.06 8.38 16.85", "O 3.78 8.71 17.57", "O 1.18 4.02 17.76", "O 5.01 4.33 18.19", "Hf 3.00 4.83 18.20", "O -0.09 10.96 18.25", "O 1.54 6.50 18.33", "Hf -0.41 5.14 18.40", "O -3.12 11.38 18.46", "Hf -1.20 12.77 18.50", "O 0.72 13.48 18.55", "O -1.55 6.94 18.66", "Hf 2.67 13.02 18.71", "O 1.68 8.95 19.33", "O -0.44 3.14 19.44", "Hf 3.56 9.75 19.75", "O -1.69 9.37 20.00", "O 2.11 11.44 20.02", "O 2.87 5.21 20.09", "Hf 0.19 10.16 20.12", "Hf 1.75 7.04 20.38", "O -0.09 5.71 20.40", "O 3.64 7.76 20.42", "O -0.85 12.01 20.42", "Hf -1.65 7.34 20.66", "O 2.31 13.89 21.01", "O 0.21 8.21 21.25", "Hf -0.71 4.02 21.57", "O 3.42 10.13 21.74", "O 1.30 3.65 21.85", "O -2.22 5.66 21.86", "Hf 3.20 4.40 21.94", "Hf 2.39 11.97 22.09", "O 0.53 10.70 22.14", "O -3.01 12.72 22.15", "O 2.15 6.25 22.26", "Hf -1.01 12.33 22.42", "O -1.97 8.13 22.77", "O 0.87 13.19 23.02", "Hf -0.08 9.00 23.32", "O -0.89 4.35 23.57", "O -1.61 10.63 23.58", "O 1.92 8.61 23.62", "Hf -3.48 9.37 23.63", "Hf -1.90 6.20 23.93", "O -0.02 6.96 23.93", "O 3.50 4.94 23.98", "O 2.78 11.22 23.99", "Hf 1.98 6.57 24.24", "O -1.35 13.10 24.54", "O 3.87 7.44 24.78", "Hf 0.54 13.96 25.13", "O -0.26 9.32 25.30", "O 2.53 13.57 25.41", "O 1.37 4.87 25.41", "Hf -2.86 14.32 25.47", "Hf -1.31 11.17 25.61", "O -3.17 9.91 25.69", "O 0.59 11.92 25.71", "O -1.53 5.44 25.81", "Hf 2.61 11.55 25.99", "O 1.69 7.36 26.30", "O -2.79 12.40 26.55", "Hf 3.55 8.23 26.90", "O 0.38 14.28 27.13", "O -1.75 7.81 27.14", "O 1.98 9.86 27.16", "Hf 0.14 8.53 27.17", "Hf 1.71 5.41 27.44", "O -0.97 10.36 27.47", "O -2.58 14.85 27.53", "O 3.58 6.20 27.55", "Hf -1.67 5.82 27.80", "O 2.33 12.43 28.12", "O 0.21 6.62 28.23", "Hf -3.15 13.27 28.85", "O 3.45 8.63 28.90", "O -1.19 12.80 29.01", "Hf 0.73 13.52 29.05", "O -4.64 14.91 29.10", "Hf 2.30 10.43 29.16", "O 0.35 9.07 29.23", "O 1.98 4.61 29.31", "Hf -1.11 10.74 29.36", "O -3.11 11.24 29.36", "O 0.71 11.55 29.80", "O -1.88 6.86 29.98", "O 1.84 7.19 30.71", "Hf -0.11 7.74 30.76", "Hf -3.53 7.97 30.88", "O -1.63 9.37 30.95", "O -3.23 13.66 30.98"]}, "notes_on_the_results": {"doubts": ["The grains are distorted even in their middles (an atom's neighbours lie up to 0.18 Å from their places), so the two boundaries interact. ", "Its other forms may differ from it only in their grains' thickness."]}, "run_times": ["search for the boundary's low forms, on the learned potential NEP89 (in LAMMPS) and the learned potential PET-MAD, 2 runs: 1,700 to 2,146 s each on 16 vCPUs (AMD EPYC).", "r²SCAN relaxation of the bulk, in our DFT code (12 atoms): 27 s on 16 vCPUs (AMD EPYC).", "r²SCAN relaxation of one form of the boundary, with single points of it and of the perfect crystal, in our DFT code, 3 runs (204 atoms): 359 to 838 s each on 16 vCPUs (Intel Xeon, Intel Xeon 6975P-C).", "r²SCAN single points of the bicrystal and the perfect crystal, in our DFT code, 3 runs (204 atoms): 404 to 1,999 s each on 32 vCPUs (AMD EPYC, AMD EPYC 9755, Intel Xeon).", "search for the weakest cut, on the learned potential PET-MAD (204 atoms): 355 s on 16 vCPUs (Intel Xeon).", "r²SCAN relaxation and single point of the cleaved cell, in our DFT code (204 atoms): 720 s on 32 vCPUs (AMD EPYC).", "HSE06 relaxation of the bulk, in our DFT code (12 atoms): 187 s on 16 vCPUs (AMD EPYC).", "HSE06 single points of the bicrystal and the perfect crystal, in our DFT code (204 atoms): 180 s on one H100.", "HSE06 single point of the cleaved cell, in our DFT code (204 atoms): 157 s on one H100.", "PBEsol relaxation of the bulk, in our DFT code (12 atoms): 27 s on 16 vCPUs (AMD EPYC).", "PBEsol single points of the bicrystal and the perfect crystal, in our DFT code (204 atoms): 237 s on 16 vCPUs (AMD EPYC).", "PBEsol single point of the cleaved cell, in our DFT code (204 atoms): 271 s on 32 vCPUs (Intel Xeon).", "search for the perfect crystal's weakest flat cut, on the learned potential PET-MAD (96 atoms): 226 s on 8 vCPUs (AMD EPYC).", "r²SCAN relaxation and single point of the cleaved cell, in our DFT code (96 atoms): 1,029 s on 16 vCPUs (Intel Xeon Platinum 8488C)."]}